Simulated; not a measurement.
{"formula": "Cu2GeTe1.467S1.533", "space_group": "Imm2", "property": "random alloy", "of": {"alloy": "Cu2Ge(Te1-xSx)3", "x": 0.511}, "method": {"name": "r²SCAN+rVV10 on a special quasirandom cell of 90 atoms, at 0 K and without the entropy of mixing", "program": "The DFT code, and icet 4.0 for the arrangement", "known_error": "We have no test on such alloys, and in our tests on eight alloys of two metals, the mixing energy missed the measured or fitted one by 17 meV per atom on average, and by 48 in Cu–Au."}, "notes": ["Neither end member was found to have moments, and the cell was calculated without spin.", "The distances are means over each shared site's 4 nearest atoms.", "Te is spread evenly over 2 kinds of site, though real atoms may prefer one."], "values": {"mixing_energy_meV_per_atom": 43.7, "interaction_parameter_eV_per_shared_site": 0.35, "formation_energy_eV_per_atom": -0.214, "density_g_per_cm3": 5.51, "volume_Å3_per_atom": 21.89, "volume_above_vegards_law_percent": 0.1, "mean_nearest_neighbour_distances_Å": {"Cu–Te": 2.55, "Cu–S": 2.3, "Ge–Te": 2.62, "Ge–S": 2.33}}, "structure": {"cell": {"a": 4.018, "b": 11.797, "c": 5.543}, "sites": [["Cu", "4d", 0, 0.3327, 0], ["Ge", "2a", 0, 0, 0.0218], [{"Te": 0.489, "S": 0.511}, "2b", 0, 0.5, 0.2509], [{"Te": 0.489, "S": 0.511}, "4d", 0, 0.1703, 0.2638]], "relaxed_in": "r²SCAN+rVV10", "starting_structure": "one between the relaxed Cu2GeTe3 and Cu2GeS3, both begun in the structure of Cu2GeTe3, which is a calculated one from the Materials Project"}, "ground_state": {"method": "r²SCAN+rVV10", "program": "dft", "energy_above_hull_meV_per_atom": 59}, "notes_on_the_results": {"notes": ["Among measured and predicted phases the hull is of Cu5Ge2S7 (C2), Cu3GeTe4 (I-42m) and GeTe (R-3m), and lies 15 meV per atom below the end members in this structure, from which the mixing energy is taken.", "The mixing energy takes the end members on the cell's own k-points, and would be 43.6 meV per atom with them on their usual meshes. In our tests on small cells of metals, the k-points left errors of up to 4 meV per atom in the mixing energy.", "The structure is the supercell's average, in Cu2GeTe3's symmetry, and the atoms lie up to 0.62 Å from its sites. A learned potential took the relaxation's first steps, and DFT finished it.", "The formation energy is relative to fcc Cu, diamond Ge, orthorhombic S₈ and trigonal Te."]}, "run_times": {"this_property": ["r²SCAN+rVV10 single point, 5 runs (6 atoms): from 8 s (192 k-points, light settings) to 68 s (560 k-points) on 4 vCPUs, summing to 2.2 min.", "r²SCAN+rVV10 relaxation (6 atoms, 240 k-points, 5 steps): 16 s on 4 vCPUs (AMD EPYC 9R45).", "r²SCAN+rVV10 single point with band energies, 3 runs (6 atoms, 320 k-points): from 16 s (bands at 19 k-points) to 39 s (bands at 233 k-points) on 4 vCPUs (Intel Xeon), summing to 73 s.", "r²SCAN+rVV10 single point with band energies (6 atoms, 320 k-points, bands at 712 k-points): 4 s on one H100 GPU.", "r²SCAN+rVV10 single point with density of states (6 atoms, 135 k-points, 1,080-point k-mesh for the density of states): 29 s on 4 vCPUs (Intel Xeon 6975P-C).", "r²SCAN+rVV10+SOC single point with density of states (6 atoms, 135 k-points, 1,080-point k-mesh for the density of states): 1.7 min on 4 vCPUs (Intel Xeon 6975P-C).", "r²SCAN+rVV10+SOC single point with band energies (6 atoms, 135 k-points, bands at 11 k-points): 41 s on 4 vCPUs (Intel Xeon 6975P-C).", "The learned potential PET-MAD, first guess at the structure, which DFT may not use (6 atoms): 13 s on 4 vCPUs (AMD EPYC).", "r²SCAN+rVV10 single point, 7 runs (6 atoms): from 7 s (120 k-points) to 24 s (960 k-points) on 4 vCPUs (AMD EPYC), summing to 90 s.", "r²SCAN+rVV10 single point, 3 runs: from 15 s (6 atoms, 900 k-points) to 5.4 min (90 atoms, 60 k-points) on 16 vCPUs (AMD EPYC), summing to 6.1 min.", "r²SCAN+rVV10 relaxation, 2 runs (6 steps): 12 s (6 atoms, 360 k-points) and 2.6 min (90 atoms, 2×2×2 k-mesh) on 16 vCPUs (AMD EPYC).", "r²SCAN+rVV10 single point with band energies, 2 runs (6 atoms, 432 k-points): 12 s (bands at 328 k-points) and 16 s (bands at 1,175 k-points) on 16 vCPUs (AMD EPYC).", "r²SCAN+rVV10 single point with band energies, 2 runs (6 atoms): 4 s (15 k-points, bands at 4 k-points) and 8 s (432 k-points, bands at 12 k-points) on 4 vCPUs (AMD EPYC).", "The learned potential PET-MAD, relaxations of the shaken end members, with the choice of their supercell (90 atoms): 44 s on 4 vCPUs (Intel Xeon).", "HSE06 single point with band energies, 3 runs (6 atoms, bands at 4 k-points): from 13 s (15 k-points) to 34 s (135 k-points) on 16 vCPUs (AMD EPYC), summing to 64 s.", "icet and the learned potential PET-MAD, search for a special quasirandom structure, and its relaxation to start DFT from (90 atoms): 58 s on 4 vCPUs (Intel Xeon).", "r²SCAN+rVV10+SOC single point with band energies (6 atoms, 15 k-points, bands at 4 k-points): 8 s on 4 vCPUs (AMD EPYC).", "Together these used 3.5 vCPU-hours and 4 s of an H100.", "Of these, the runs added for a random alloy's supercell (methods run: r²SCAN+rVV10, a learned potential, HSE06, r²SCAN+rVV10+SOC) used 3.3 vCPU-hours and 4 s of an H100.", "A calculation may also rest on runs that weren't added for it.", "Its runs, timed or not, include those on its pure end members."]}}